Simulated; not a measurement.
{"formula": "Sr3WO6", "space_group": "Cc", "property": "surface energy and band edges", "of": {"face": "(0 1 0)", "termination": "O, with 3 O at 0.20 Å beneath it as cut"}, "method": {"name": "r²SCAN on a slab", "program": "dft"}, "notes": ["The cut breaks 16.5 Sr–O (2.43 to 2.99 Å) and 2.1 W–O (1.92 Å) bonds per nm², for the two new faces together.", "The slab is bare and stoichiometric. A learned potential (PET-OMat) chose its cut and starting positions, from which r²SCAN relaxed it, with its middle held.", "The values leave out spin–orbit coupling.", "The remaining notes are on the crystal's structure and ground state.", "In a wide-gap oxide of Ti, V, Nb, Ta, Mo or W, the gap in r²SCAN is typically 0 to 15% below the measured edge of absorption, by our tests."], "caution": "Some of these results are doubtful; see the notes after them.", "structure": {"cell": {"a": 10.074, "b": 17.693, "c": 10.182, "beta": 108.66}, "sites": [["Sr", "4a", 0, 0.0674, 0], ["Sr", "4a", 0.0606, 0.259, 0.8729], ["Sr", "4a", 0.0664, 0.1046, 0.3821], ["Sr", "4a", 0.1001, 0.4251, 0.4006], ["Sr", "4a", 0.3269, 0.4051, 0.124], ["Sr", "4a", 0.335, 0.2645, 0.6063], ["Sr", "4a", 0.3382, 0.0918, 0.1838], ["Sr", "4a", 0.4192, 0.223, 0.9697], ["Sr", "4a", 0.4344, 0.0756, 0.5438], ["W", "4a", 0.2027, 0.0846, 0.7504], ["W", "4a", 0.2052, 0.4179, 0.7557], ["W", "4a", 0.2107, 0.2542, 0.2606], ["O", "4a", 0.0429, 0.382, 0.6104], ["O", "4a", 0.049, 0.0235, 0.7591], ["O", "4a", 0.0768, 0.156, 0.6282], ["O", "4a", 0.0905, 0.4148, 0.8762], ["O", "4a", 0.0923, 0.1701, 0.1723], ["O", "4a", 0.1028, 0.3165, 0.1215], ["O", "4a", 0.1184, 0.2708, 0.393], ["O", "4a", 0.1503, 0.4805, 0.1982], ["O", "4a", 0.2006, 0.137, 0.9156], ["O", "4a", 0.2052, 0.0276, 0.5826], ["O", "4a", 0.2728, 0.316, 0.8165], ["O", "4a", 0.3098, 0.4119, 0.6287], ["O", "4a", 0.3197, 0.1755, 0.3923], ["O", "4a", 0.3421, 0.333, 0.3598], ["O", "4a", 0.3403, 0.0122, 0.8515], ["O", "4a", 0.3435, 0.2375, 0.1661], ["O", "4a", 0.3542, 0.4579, 0.9083], ["O", "4a", 0.3646, 0.1434, 0.7425]], "relaxed_in": "r²SCAN", "starting_structure": "a calculated one from the Materials Project", "slab": {"atoms": 180, "thickness_A": 26.5, "surface_cell": {"a": 10.07, "b": 10.18, "gamma": 71.3}}}, "values": {"surface_energy_J_per_m2": null, "ionisation_energy_eV": null, "electron_affinity_eV": null}, "ground_state": {"method": "r²SCAN", "program": "dft", "energy_above_hull_meV_per_atom": 0, "magnetic_order": "none"}, "notes_on_the_results": {"notes": ["More than 3.5 Å below the face, neighbouring atoms move 0.6 Å against each other as the slab relaxes, so it may no longer be a piece of this crystal. So its figures are unreliable, and none is given as a value."], "on_the_method": {"known_error": "None applies, since it gives no value."}}, "run_times": {"this_property": ["The learned potential PET-OMat, first guess at the structure, which DFT may not use (60 atoms): 21 s on 4 vCPUs (AMD EPYC).", "The learned potential PET-OMat, screening and relaxations of candidate slabs, 9 runs: from 10 s (at most 128 atoms) to 16 min (at most 200 atoms, 7 faces) on 16 vCPUs (AMD EPYC), summing to 46 min.", "r²SCAN single point, 27 runs: from 15 s (60 atoms, 12 k-points) to 25 min (180 atoms, 36 k-points, cell with vacuum) on 16 vCPUs (AMD EPYC), summing to 3.1 h.", "r²SCAN single point, 4 runs (300 atoms, 20 k-points, cell with vacuum): 31 to 42 min each on 32 vCPUs (Intel Xeon), summing to 2.5 h.", "r²SCAN relaxation in a fixed cell, 2 runs (4 k-points, cell with vacuum): 1.8 min (120 atoms, 7 steps) and 5.8 min (180 atoms, 14 steps) on 16 vCPUs (AMD EPYC).", "r²SCAN single point with band energies, 2 runs: 14 s (60 atoms, 8 k-points, bands at 1 k-point) and 7.0 min (180 atoms, 4 k-points, bands at 14 k-points, cell with vacuum) on 16 vCPUs (AMD EPYC).", "HSE06 single point (60 atoms, 8 k-points): 30 s on 32 vCPUs (AMD EPYC).", "Together these used 146 vCPU-hours.", "These runs were for 10 cuts of its faces together."]}}